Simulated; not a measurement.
{"formula": "AlSb2Se2Cl4", "space_group": "P-1", "property": "spin–orbit splittings at the band edges", "method": {"name": "r²SCAN with spin–orbit coupling", "program": "dft", "known_error": "In our tests on 11 semiconductors with no atom heavier than tellurium, r²SCAN's split-off energies were typically 5% under the measured ones (in Carrier and Wei, arXiv:cond-mat/0403409), while its gaps are usually too narrow, and its spin splittings have had only one test against measurement (Sakano et al., arXiv:1205.3005)."}, "notes": ["The bands, and so the gap, were made self-consistent with spin–orbit coupling, with no atom moved.", "The crystal has an inversion, which with time reversal keeps every level twofold, so no band's spins are split.", "Coordinates of k are in the reciprocal axes of the conventional cell.", "The remaining notes are on the crystal's structure and ground state.", "The gap in r²SCAN+rVV10 is typically 20 to 30% too narrow, by our tests."], "values": {"r²SCAN_gap_without_the_coupling_eV": 1.32, "r²SCAN_gap_with_the_coupling_eV": 1.22, "valence_top_at": "near k = (0.19, 0.48, −0.02)", "conduction_bottom_at": "near k = (0, 0.56, 0.42)", "valence_spin_splitting_meV": 0, "valence_spin_splitting_coefficient_α_eV_Å": 0, "conduction_spin_splitting_meV": 0, "conduction_spin_splitting_coefficient_α_eV_Å": 0}, "structure": {"cell": {"a": 9.108, "b": 11.259, "c": 11.51, "alpha": 68.23, "beta": 78.08, "gamma": 73.24}, "sites": [["Al", "2i", 0.1018, 0.1811, 0.4766], ["Al", "2i", 0.1848, 0.6806, 0.9515], ["Sb", "2i", 0.2895, 0.5609, 0.493], ["Sb", "2i", 0.34, 0.9839, 0.932], ["Sb", "2i", 0.4285, 0.1457, 0.6733], ["Sb", "2i", 0.4315, 0.3723, 0.8394], ["Se", "2i", 0.2288, 0.3482, 0.7214], ["Se", "2i", 0.3518, 0.7844, 0.262], ["Se", "2i", 0.3716, 0.1476, 0.0394], ["Se", "2i", 0.4894, 0.6006, 0.6008], ["Cl", "2i", 0.0095, 0.8376, 0.991], ["Cl", "2i", 0.1151, 0.8262, 0.5619], ["Cl", "2i", 0.1059, 0.3852, 0.4251], ["Cl", "2i", 0.1078, 0.0934, 0.6777], ["Cl", "2i", 0.1044, 0.5806, 0.86], ["Cl", "2i", 0.2736, 0.5416, 0.1223], ["Cl", "2i", 0.3007, 0.0961, 0.3739], ["Cl", "2i", 0.3746, 0.7599, 0.8294]], "relaxed_in": "r²SCAN+rVV10", "starting_structure": "a calculated one from the Materials Project"}, "ground_state": {"method": "r²SCAN+rVV10", "program": "dft", "energy_above_hull_meV_per_atom": 0, "magnetic_order": "none"}, "notes_on_the_results": {"notes": ["Without the coupling, neither edge is a threefold level that lies clear of the other bands, so no split-off energy is given."]}, "run_times": {"this_property": ["r²SCAN single point, 2 runs (36 atoms): 32 s (12 k-points) and 49 s (36 k-points) on 4 vCPUs.", "r²SCAN single point with band energies, 2 runs (36 atoms, 12 k-points): 30 s (bands at 75 k-points) and 39 s (bands at 30 k-points) on 16 vCPUs.", "r²SCAN single point with band energies (36 atoms, 12 k-points, bands at 82 k-points): 6 s on one H100 GPU.", "r²SCAN+SOC single point with band energies (36 atoms, 12 k-points, with a search for the band edges over many further k-points): 1.8 min on 16 vCPUs (Intel Xeon).", "Together these used 52 vCPU-minutes and 6 s of an H100."]}}